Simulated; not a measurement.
{"formula": "Pd2AuIn2", "space_group": "Cmc2_1", "property": "orbital make-up of the electronic states", "method": {"name": "r²SCAN, with Löwdin's projections of the states", "program": "our DFT code", "known_error": "In our tests on 61 crystals, our DFT code and VASP agreed within 0.05 eV on a centre and 1 point on a share nine times in ten, but another choice of orbitals often changes a share by 10 to 60% of itself, and typically moves a centre by 0.1 eV, or by 0.3 for an early metal's d and 0.7 for a metal's p."}, "notes": ["Our DFT code projects the states on free atoms' orbitals, made orthogonal by Löwdin's method, and our own script averages over energy, so counts and shares are approximate.", "A shell's centre is the mean energy of the middle 80% of its filled states, over all its element's atoms, and its marks are the means around their 10% and 90% points. Its count includes its share of the bonds, so a formally empty shell has one too.", "Energies are from the Fermi level, and states are counted down to −12 eV, or −17 for In 5s and In 5p. A shell may have gaps between its marks, so its centre is a mean and needn't be a level. Weight in a distant band can pull a mark far out, and the centre too.", "Densities of states are of both spins, and are converged to about 5%, except beside narrow peaks and in dips. Those at the Fermi level are averaged over about 0.1 eV, so beside a steep edge they take in its tail.", "The rest of the states lies in shells that aren't named, such as most elements' outer s, or in no orbital, as between the atoms. Most metals' empty p shells aren't projected on, so their neighbours' counts and shares take in part of that weight.", "These states are calculated without spin–orbit coupling, which would split Au 5d and In 5p."], "values": {"filled_shells": {"Pd 4d": {"electrons_per_atom": 9.4, "centre_eV": -2.88, "lower_mark_eV": -4.7, "upper_mark_eV": -1.6}, "Au 5d": {"electrons_per_atom": 9.6, "centre_eV": -5.04, "lower_mark_eV": -6.1, "upper_mark_eV": -2.9}, "In 5s": {"electrons_per_atom": 1.2, "centre_eV": -6.04, "lower_mark_eV": -8.7, "upper_mark_eV": -1.3}, "In 5p": {"electrons_per_atom": 2.1, "centre_eV": -3.73, "lower_mark_eV": -7.4, "upper_mark_eV": -0.6}}, "states_at_the_fermi_level_per_eV_per_atom": 0.32, "mean_states_per_eV_per_atom_in_ranges_from_the_fermi_level": {"−1.5 to 0 eV": 0.42, "−0.3 to 0 eV": 0.32, "0 to 0.3 eV": 0.31, "0 to 1.5 eV": 0.28}, "shares_at_the_fermi_level_percent": {"In 5p": 43, "Pd 4d": 26, "In 5s": 12, "Au 5d": 5, "the rest": 13}, "states_at_the_fermi_level_per_eV_per_atom_of_its_element": {"Pd 4d": 0.21, "Au 5d": 0.082, "In 5s": 0.097, "In 5p": 0.34}}, "structure": {"cell": {"a": 4.373, "b": 14.863, "c": 5.563}, "sites": [["Pd", "4a", 0, 0.0302, 0], ["Pd", "4a", 0, 0.1634, 0.4567], ["Au", "4a", 0, 0.3714, 0.2784], ["In", "4a", 0, 0.2162, 0.9775], ["In", "4a", 0, 0.4347, 0.7852]], "relaxed_in": "r²SCAN", "starting_structure": "a calculated one from the Alexandria database"}, "ground_state": {"method": "r²SCAN", "program": "our DFT code", "energy_above_hull_meV_per_atom": 30, "magnetic_order": "none"}, "notes_on_the_results": {"notes": ["Within 1.5 eV of the Fermi level the density of states, per eV and atom and averaged over about 0.1 eV, is highest (0.85) at the lower end of that range. Within 1.5 eV of the Fermi level it is lowest (0.20) at +1.45 eV."]}, "run_times": {"this_property": ["Our DFT code, r²SCAN single point with density of states (10 atoms, 567 k-points, 3,072-point k-mesh for the density of states): 1.7 min on 16 vCPUs (AMD EPYC)."]}}